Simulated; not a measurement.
{"formula": "Cu2CdSnTe4", "space_group": "I-42m", "property": "vacancy", "of": {"defect": "Cd vacancy", "charge": 0}, "method": {"name": "r²SCAN+rVV10 supercell, relaxed in a fixed cell", "program": "dft", "known_error": "In 25 pure metals the vacancy's energy was 0.3 eV from the measured one on average and up to 1.1 eV off, and five vacancies other than O's in compounds with a gap were 0.2 to 1.1 eV too low; no alloy or metallic compound was checked, and of magnetic compounds only two oxides, whose O vacancies were 0.3 and 0.9 eV too high."}, "notes": ["It is in a supercell of 64 atoms that repeats every 12.4 Å.", "In the compound the chemical potential of Cd is at most its element's, and wherever it is lower, the vacancy costs less by as much.", "This functional tends to spread holes that may really be localised, with a distortion and a deep level, and no starting structure was made to localise a single one.", "Only the neutral defect was calculated, though in a crystal with a gap a charged one may cost less.", "The values leave out spin–orbit coupling.", "The remaining notes are on the crystal's structure and ground state.", "r²SCAN+rVV10 puts Cu's and Ag's filled d levels too high, so such a compound's gap is typically 0.6 to 1.1 eV too narrow, and can close.", "With spin–orbit coupling a gap in r²SCAN+rVV10 is usually too narrow, so it needn't be nearer the real one than the gap without."], "caution": "Some of these results are doubtful; see the notes after them.", "values": {"formation_energy_with_its_atom_put_in_its_element_eV": 1.27, "the_same_with_no_atom_moved_eV": 1.72, "element_as": "hcp Cd (space group P6_3/mmc)", "change_of_net_moment_muB": 0.0}, "structure": {"cell": {"a": 6.218, "c": 12.299}, "sites": [["Cu", "4d", 0, 0.5, 0.25], ["Cd", "2a", 0, 0, 0], ["Sn", "2b", 0, 0, 0.5], ["Te", "8i", 0.2479, 0.2479, 0.358]], "relaxed_in": "r²SCAN+rVV10", "starting_structure": "a calculated one from the Materials Project"}, "ground_state": {"method": "r²SCAN+rVV10", "program": "dft", "energy_above_hull_meV_per_atom": 12, "magnetic_order": "none"}, "notes_on_the_results": {"notes": ["Relaxing moves the nearest atoms: 4 Te by 0.27 Å inwards.", "The crystal's gap in r²SCAN+rVV10 is 0.19 eV, and the vacancy leaves 2.0 holes in the valence band or near it. Electrons or holes crowd the band of so small a cell, and an estimate of that, 0.23 eV, has been taken off the energy. Even so, the vacancy's energy can lie 0.5 eV from a lone one's.", "A learned potential (PET-OMat) gave DFT its first guess, and found no other low minimum by pushing the atoms around this vacancy. Two further starting structures for DFT had a new bond between two of the vacancy's anions. Those gave no clearly lower form."]}, "run_times": {"this_property": ["The learned potential PET-OMat, relaxations of a supercell with a vacancy (63 atoms, 1 defect position): 40 s on 16 vCPUs (AMD EPYC).", "r²SCAN+rVV10 relaxation in a fixed cell, 4 runs (9 k-points): from 69 s (63 atoms, 6 steps) to 2.6 min (63 atoms, 7 steps) on 16 vCPUs (AMD EPYC), summing to 7.4 min.", "r²SCAN+rVV10 single point, 8 runs (63 atoms): from 43 s (9 k-points) to 1.8 min (9 k-points, spin-polarised) on 16 vCPUs (AMD EPYC), summing to 12 min.", "r²SCAN+rVV10 single point (8 atoms, 72 k-points): 10 s on 4 vCPUs (AMD EPYC).", "Together these used 5.3 vCPU-hours.", "Its runs, timed or not, include those on the perfect crystal, but not any shared ones behind its element's energy."]}}